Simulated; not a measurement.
{"formula": "In3GaN4", "space_group": "Cm", "property": "core-level binding energy in X-ray photoemission", "of": {"line": "In 3d5/2"}, "method": {"name": "HSE06 without the valence electrons' spin–orbit coupling, with a core electron taken out of one atom in a supercell of 64 atoms, and the valence electrons relaxed (ΔSCF)", "program": "dft", "known_error": "In our tests without moments, this calculation in HSE06 put 15 measured lines of elements past Ti too low by 0.4 to 2.8 eV, so only differences between one element's crystals should be set against measurements."}, "notes": ["The hole leaves the supercell charged. The DFT code adds 0.25 eV for its periodic images, with the electrons' permittivity of 8.1 to 8.3 that it gives in r²SCAN.", "Counted from the valence band's top, an energy tells as much of that top as of the atom's charge, and a spectrum that is counted from the Fermi level would lie higher.", "The sites of In are numbered as the structure lists them, and a value without a site is the mean over its atoms.", "The energies are the calculation's own, with no measured line to set their scale. In the supercell, the DFT code's search for a lower state of the electrons was off. Satellites, vibrations and surfaces are left out."], "caution": "The crystal's structure or ground state is in some doubt; see the notes after the results.", "values": {"binding_energy_from_the_valence_band_top_eV": 440.07, "binding_energy_from_the_valence_band_top_by_site_eV": {"In1": 440.04, "In2": 440.15, "In3": 440.02}, "counted_from": "the valence band's top"}, "structure": {"cell": {"a": 12.681, "b": 3.449, "c": 5.992, "beta": 117.93}, "sites": [["In", "2a", 0, 0, 0], ["In", "2a", 0.2441, 0, 0.9068], ["In", "2a", 0.4888, 0, 0.4893], ["Ga", "2a", 0.7457, 0, 0.4176], ["N", "2a", 0.1947, 0, 0.2137], ["N", "2a", 0.4337, 0, 0.0975], ["N", "2a", 0.6827, 0, 0.6624], ["N", "2a", 0.9213, 0, 0.5933]], "relaxed_in": "r²SCAN", "starting_structure": "an ordered model of a disordered alloy, made by putting other elements into a structure from the Materials Project or the Crystallography Open Database and relaxing it with the learned potential PET-OMat"}, "ground_state": {"method": "r²SCAN", "program": "dft", "energy_above_hull_meV_per_atom": 47, "magnetic_order": "none"}, "notes_on_the_results": {"notes": ["The same calculation in plain r²SCAN gives a mean of 442.90 eV. Part of that difference is the core's own, and alike in all of the element's crystals.", "The remaining notes are on the crystal's structure and ground state.", "Another structure of this formula, one from the Materials Project in space group P6_3mc, lies 26 meV per atom below the crystal.", "In r²SCAN, a gap as narrow as this crystal's is often half the real one, or less."]}, "run_times": {"this_property": ["HSE06 single point (8 atoms, 64 k-points): 14 s on 16 vCPUs (AMD EPYC).", "r²SCAN DFPT permittivity and Born charges with their ground state (8 atoms, 288 k-points, further k-points of its own for the field's response): 37 s on 16 vCPUs (AMD EPYC).", "pydefect, image-charge correction: 3 s on 4 vCPUs (AMD EPYC).", "HSE06 ΔSCF core-level binding energy from a ground state and a spin-polarised core-hole run, 3 runs (64 atoms, 8 k-points): 25 to 32 min each on 32 vCPUs (AMD EPYC), summing to 82 min.", "r²SCAN single point (8 atoms, 64 k-points): 5 s on 4 vCPUs (AMD EPYC).", "r²SCAN ΔSCF core-level binding energy from a ground state and a spin-polarised core-hole run, 3 runs (64 atoms, 8 k-points): 72 to 84 s each on 16 vCPUs (AMD EPYC), summing to 4.0 min.", "Together these used 45 vCPU-hours."]}}